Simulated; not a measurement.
{"formula": "HfAu3", "space_group": "Pmmn", "property": "relaxed structure and ground state", "method": {"name": "revPBE+D3", "program": "dft", "in_general": "The crystal is relaxed with density functional theory in a plane-wave PAW code, using revPBE+D3, with spin. That is revPBE, a GGA functional, with the D3(BJ) correction for dispersion forces. DFT starts from a learned potential's guess (PET-MAD or PET-OMat) where that lies near the starting structure, and from the starting structure too where the guess goes far. A few collinear magnetic orders are tried wherever a moment survives, and the relaxation keeps the starting symmetry unless such an order lowers it. All this is at 0 K, for perfectly ordered crystals, without zero-point energy, spin–orbit coupling or a Hubbard U."}, "values": {"volume_Å3_per_atom": 17.49, "density_g_per_cm3": 18.26, "formation_energy_eV_per_atom": -0.497, "band_gap_eV": 0.0, "magnetic_order": "none"}, "structure": {"origin_choice": 2, "cell": {"a": 4.78, "b": 5.972, "c": 4.901}, "sites": [["Hf", "2a", 0.25, 0.25, 0.1616], ["Au", "2b", 0.25, 0.75, 0.1579], ["Au", "4e", 0.25, 0.5015, 0.6644]], "relaxed_in": "revPBE+D3", "starting_structure": "a calculated one from the Materials Project", "before_relaxation": {"space_group": "Pmmn", "origin_choice": 2, "cell": {"a": 4.835, "b": 6.029, "c": 4.912}, "sites": [["Hf", "2a", 0.25, 0.25, 0.1597], ["Au", "2b", 0.25, 0.75, 0.1541], ["Au", "4e", 0.25, 0.5019, 0.6632]]}}, "notes_on_the_results": {"notes": ["Relaxed HfAu₃: space group Pmmn, 8 atoms in the primitive cell, 17.49 Å³ per atom, 18.26 g/cm³", "Neighbours: Hf has 12 Au at 2.86 to 2.99 Å [anticuboctahedron]. Au1 has 8 Au (2 at 2.84, 2 at 2.89 and 4 at 2.95 Å) and 4 Hf (2 at 2.86 and 2 at 2.99 Å) [anticuboctahedron]. Au2 has 8 Au at 2.84 to 3.00 Å and 4 Hf (1 at 2.86, 1 at 2.89 and 2 at 2.94 Å) [anticuboctahedron].", "Formation energy: −0.497 eV per atom, from hcp Hf (space group P6_3/mmc) and fcc Au (space group Fm-3m).", "Magnetism: no moments. No lower state came from starting with parallel or opposed spins.", "Band gap (revPBE+D3): none, so it is a metal. The density of states at the Fermi level, averaged over about 0.1 eV, is 0.40 per eV per atom."]}, "run_times": {"this_calculation": ["revPBE+D3 single point, 11 runs: from 6 s (8 atoms, 240 k-points, light settings) to 30 s (16 atoms, 120 k-points, spin-polarised, light settings) on 4 vCPUs (AMD EPYC), summing to 2.3 min.", "revPBE+D3 single point, 2 runs (16 atoms, spin-polarised, light settings): 30 s (120 k-points) and 31 s (5×5×5 k-mesh) on 16 vCPUs (Intel Xeon).", "revPBE+D3 relaxation (8 atoms, 240 k-points, 5 steps): 12 s on 4 vCPUs (AMD EPYC).", "revPBE+D3 single point with band energies (8 atoms, 336 k-points, bands at 270 k-points): 22 s on 4 vCPUs (AMD EPYC).", "s-dftd3, D3 dispersion energies at several volumes (8 atoms): 1 s on 4 vCPUs (AMD EPYC).", "Together these used 28 vCPU-minutes."]}}